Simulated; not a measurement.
{"formula": "LaRh2Si2", "space_group": "P4/nmm", "property": "electric field gradients and quadrupole couplings", "method": {"name": "r²SCAN", "program": "dft", "known_error": "In our tests on 74 crystals, 83 quadrupole couplings of various elements lay typically 10% from the measured ones, and within 25% four times in five, though small ones can be far off."}, "notes": ["The gradients are for atoms at rest. Vzz is the tensor's principal value of largest size. A coupling is the size of eQVzz/h, for the isotope's tabulated quadrupole moment Q (Stone, IAEA, INDC(NDS)-0833, 2021). A site's number counts its element's sites in the structure's order."], "caution": "Some of these results are doubtful; see the notes after them.", "structure": {"origin_choice": 2, "cell": {"a": 4.205, "c": 9.926}, "sites": [["La", "2c", 0.25, 0.25, 0.2566], ["Rh", "2a", 0.75, 0.25, 0], ["Rh", "2c", 0.25, 0.25, 0.6254], ["Si", "2b", 0.75, 0.25, 0.5], ["Si", "2c", 0.25, 0.25, 0.8749]], "relaxed_in": "r²SCAN", "starting_structure": "a calculated one from the Alexandria database"}, "values": {"sites": {"La": {"Vzz_1e21_V_per_m2": 4.65, "asymmetry": 0.0, "Vzz_axis": "along c", "isotope": "139La", "quadrupole_coupling_size_MHz": 23.2, "highest_NQR_line_MHz": 4.96}, "Rh1": {"Vzz_1e21_V_per_m2": 1.84, "asymmetry": 0.0}, "Rh2": {"Vzz_1e21_V_per_m2": -1.63, "asymmetry": 0.0}, "Si1": {"Vzz_1e21_V_per_m2": -3.04, "asymmetry": 0.0}, "Si2": {"Vzz_1e21_V_per_m2": -1.58, "asymmetry": 0.0}}}, "ground_state": {"method": "r²SCAN", "program": "dft", "energy_above_hull_meV_per_atom": 46, "magnetic_order": "none"}, "notes_on_the_results": {"notes": ["At Rh1, Rh2, Si1 and Si2, a coarser mesh of k-points may change the gradient by up to a quarter, or by 0.04 × 10²¹ V/m² where it is small.", "The remaining notes are on the crystal's structure and ground state.", "The crystal lies 46 meV per atom above another structure of this formula, one from the Materials Project in space group I4/mmm."]}, "run_times": {"this_property": ["r²SCAN single point with electric field gradients, 2 runs (10 atoms): 13 s (2,250 k-points) and 26 s (1,152 k-points) on 16 vCPUs."]}}